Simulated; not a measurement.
{"formula": "BaPdBi", "space_group": "P6_3/mmc", "property": "orbital make-up of the electronic states", "method": {"name": "r²SCAN+rVV10, with Löwdin's projections of the states", "program": "our DFT code", "known_error": "In our tests on 61 crystals, our DFT code and VASP agreed within 0.05 eV on a centre and 1 point on a share nine times in ten, but another choice of orbitals often changes a share by 10 to 60% of itself, and typically moves a centre by 0.1 eV, or by 0.3 for an early metal's d and 0.7 for a metal's p."}, "notes": ["Our DFT code projects the states on free atoms' orbitals, made orthogonal by Löwdin's method, and our own script averages over energy, so counts and shares are approximate.", "A shell's centre is the mean energy of the middle 80% of its filled states, over all its element's atoms, and its marks are the means around their 10% and 90% points. Its count includes its share of the bonds, so a formally empty shell has one too.", "Energies are from the Fermi level, and states are counted down to −12 eV, or −17 for Ba 5p, Bi 6s and Bi 6p. A shell may have gaps between its marks, so its centre is a mean and needn't be a level. Weight in a distant band can pull a mark far out, and the centre too.", "Densities of states are of both spins, and are converged to about 5%, except beside narrow peaks and in dips. Those at the Fermi level are averaged over about 0.1 eV, so beside a steep edge they take in its tail.", "The rest of the states lies in shells that aren't named, such as most elements' outer s, or in no orbital, as between the atoms. Most metals' empty p shells aren't projected on, so their neighbours' counts and shares take in part of that weight.", "The empty d shell of Ba is projected on for the shares, and not for the counts.", "The d shell of Ba is wide enough to take in part of the neighbours' states, so its weight at the Fermi level can be too high.", "These states are calculated without spin–orbit coupling, which would split Ba 5p and Bi 6p."], "values": {"filled_shells": {"Ba 5p": {"electrons_per_atom": 6.0, "centre_eV": -13.31, "lower_mark_eV": -13.5, "upper_mark_eV": -12.9}, "Pd 4d": {"electrons_per_atom": 9.5, "centre_eV": -2.31, "lower_mark_eV": -3.4, "upper_mark_eV": -1.2}, "Bi 6s": {"electrons_per_atom": 1.8, "centre_eV": -10.41, "lower_mark_eV": -11.1, "upper_mark_eV": -7.8}, "Bi 6p": {"electrons_per_atom": 4.1, "centre_eV": -1.84, "lower_mark_eV": -3.7, "upper_mark_eV": -0.1}}, "states_at_the_fermi_level_per_eV_per_atom": 0.88, "mean_states_per_eV_per_atom_in_ranges_from_the_fermi_level": {"−1.5 to 0 eV": 0.83, "−0.3 to 0 eV": 1.38, "0 to 0.3 eV": 0.38, "0 to 1.5 eV": 0.25}, "shares_at_the_fermi_level_percent": {"Bi 6p": 52, "Pd 4d": 25, "Ba 5d": 16, "Bi 6s": 1, "the rest": 5}, "states_at_the_fermi_level_per_eV_per_atom_of_its_element": {"Ba 5d": 0.42, "Pd 4d": 0.67, "Bi 6s": 0.02, "Bi 6p": 1.38}}, "structure": {"cell": {"a": 4.7, "c": 9.783}, "sites": [["Ba", "2a", 0, 0, 0], ["Pd", "2c", "1/3", "2/3", 0.25], ["Bi", "2d", "1/3", "2/3", 0.75]], "relaxed_in": "r²SCAN+rVV10", "starting_structure": "a calculated one from the Alexandria database"}, "ground_state": {"method": "r²SCAN+rVV10", "program": "our DFT code", "energy_above_hull_meV_per_atom": 6, "magnetic_order": "none"}, "notes_on_the_results": {"notes": ["Within 1.5 eV of the Fermi level the density of states, per eV and atom and averaged over about 0.1 eV, is highest (1.49) at −0.10 eV. It stays above half of that from −0.53 to +0.03 eV. Within 1.5 eV of the Fermi level it is lowest (0.16) at +1.15 eV.", "The remaining notes are on the crystal's structure and ground state.", "The crystal lies 6 meV per atom above another structure of this formula, one built by analogy with a form of BaPdAs, in space group P-6m2."]}, "run_times": {"this_property": ["Our DFT code, r²SCAN+rVV10 single point with density of states, 2 runs (6 atoms, 324 k-points, 1,792-point k-mesh for the density of states): 13 s each on 16 vCPUs (AMD EPYC).", "Of these, the runs added for the analysis of the shells (methods run: r²SCAN+rVV10) used 3.5 vCPU-minutes.", "Of these, the runs added for the analysis of the Fermi level (methods run: r²SCAN+rVV10) used 3.5 vCPU-minutes.", "A calculation may also rest on runs that weren't added for it."]}}